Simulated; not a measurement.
{"title": "On CuI(110), one Cu atom takes 2 CO", "sort": "ligand addition", "process": "A model of a step in thermal atomic layer etching. Materials and reagents are varied systematically, so this pair needn't be a known or workable etch.", "surface": "CuI(110). The reacting atom is one of the top Cu atoms, chosen for its low coordination. It starts with 3 I as neighbours, of which no I is terminal.", "notation": "Each energy is that of its equation's right side less the left, so it's negative where energy is released. What isn't in square brackets is a gas.", "series": [{"series": "On chlorides, heavier halides and chlorinated surfaces, a metal atom takes 2 CO", "what_changes": "the surface", "here": "CuI(110)"}, {"series": "On the (110) face of a copper(I) halide, a metal atom takes 2 CO", "what_changes": "the compound", "here": "CuI"}, {"series": "On CuI(110), one Cu atom takes 2 of a neutral base", "what_changes": "the ligand", "here": "CO"}, {"series": "On CuI(110), one Cu atom takes one CO after another", "what_changes": "their number", "here": 2}], "method": {"slab": "The slab was cut from the crystal, at r²SCAN+rVV10's lattice, as a stoichiometric and nonpolar one whose ending the learned potential PET-MAD chose. Both its sides were relaxed in r²SCAN+rVV10 before its lowest atoms were held. For this record DFT relaxed all but the 12 held atoms of the slab's 48 (Cu₂₄I₂₄), in a periodic cell of 12.68 by 12.68 Å at 71° (1.52 nm²) that is 27.5 Å high.", "dft": "Plane-wave PAW DFT in our DFT code, with a cutoff of 570 eV (around which the plane waves fade out), a 2×2 mesh of k-points shifted from Γ by 0.5 and 0.5 of a step, Gaussian smearing of 0.02 eV and a dipole correction. Each gas is one molecule in a box, at the same cutoff. Structures were converged on r²SCAN+rVV10's own forces, to 0.03 eV/Å unless a doubt says otherwise, by our optimiser, in which a learned potential only chooses the next point. Each energy is then a single point with a search for lower electronic states, magnetic ones included. The values in HSE06-D3(BJ), rev-vdW-DF2, RPBE and ωB97M-V are such single points on r²SCAN+rVV10's structures, and not those methods' own minima or saddles. RPBE has no dispersion term, so can put a state that dispersion binds, as it does a large adsorbed molecule, far too high.", "search": "Each changed surface was searched with the potential PET-MAD-S 1.6, learned from r²SCAN without spin, with D3(BJ) added, in 144 to 624 relaxations from random starts, short hot dynamics, ligands placed anew and hops of anions. Only forms in which every ligand is whole and bonded to the reacting atom, and no other metal atom has moved by over 1.6 Å, were counted. Those counts include a deeper search, from new starts and with more moves of anions, for the surface with 2 CO on its Cu atom and the surface without its Cu atom and 1 I. The vacancy was also searched without the limit on moves. Molecules' shapes and spins were searched with the learned potential OrbMol-v2. DFT relaxed the lowest one or few of each, and its own lowest is given. A lower form may exist.", "crystal": "The bulk crystal is CuI in the space group F-43m, relaxed in r²SCAN+rVV10, with a 6×6×6 mesh of k-points."}, "known_errors": ["This sort of step hasn't been checked against measurements on surfaces.", "A search with twice the effort and another seed led DFT to a form of one of the changed surfaces over 0.1 eV lower in 11 of 46 repeated cases (by up to 1.33 eV). Those repeats were made without any deeper search. On halides, slabs with 1.5 to 2.1 times the atoms changed 12 cases' energies by 0.076 eV on average (2.1% of their mean size), and by at most 0.22. VASP, on the same structures and where it found the same total moments, changed 26 cases' energies by 0.035 eV on average (1.3% of their mean size), and by at most 0.18. A finer k-mesh changed 24 cases' energies by 0.007 eV on average (0.2% of their mean size), and by at most 0.08.", "With two or more ligands on the atom, one search alone can miss a far lower form. ", "Molecules and crystals passed our check of the changes between like cases, against measured or tabulated enthalpies, which include the vibrations that these energies lack. r²SCAN+rVV10's mean errors, with their shares of the enthalpies' mean size, were 0.17 eV (5%) for 19 sublimations of halides, 0.10 eV (9%) for 13 gaseous dimers and adducts, 0.31 eV (33%) for 9 gas reactions that each exchange two to four F for Cl (half of it from InF₃ alone) and 0.33 eV (35%) for 4 reactions that form gaseous acetylacetonates. In the first two groups its values mostly lie above the enthalpies. On r²SCAN+rVV10's structures the four shares were 4, 8, 50 and 52% in HSE06-D3(BJ); 11, 10, 39 and 46% in rev-vdW-DF2; 43, 42, 41 and 53% in RPBE; 4, 5, 35 and 24% in ωB97M-V.", "Energies are electronic ones, extrapolated to no smearing, with no zero-point, thermal or entropy terms and no spin–orbit coupling. They hold for this slab and coverage, and the slab's size wasn't varied for this case.", "These are differences between minima. No barrier was calculated, nor any decomposition of the ligands, and each gas is the one written molecule, though some would condense or form larger ones."], "doubts": ["Some of these results are doubtful; see the notes after them."], "values": [{"quantity": "energy to take up the last ligand", "definition": "[the surface with 1 CO on its Cu atom] + CO → [the surface with 2 CO on its Cu atom]", "eV": {"r²SCAN+rVV10": -0.44, "HSE06-D3(BJ)": 0.32, "rev-vdW-DF2": -0.34, "RPBE": 0.12}, "agreement": "The 3 methods with dispersion disagree on the sign, and span 0.76 eV, or 173% of r²SCAN+rVV10's value. RPBE, without dispersion, has the opposite sign to r²SCAN+rVV10."}, {"quantity": "energy for the atom to leave with its ligands", "definition": "[the surface with 2 CO on its Cu atom] → [the surface without its Cu atom and 1 I] + CuI(CO)₂", "eV": {"r²SCAN+rVV10": 2.33, "HSE06-D3(BJ)": 2.71, "rev-vdW-DF2": 1.93, "RPBE": 0.16}, "agreement": "The 3 methods with dispersion agree on the sign, and span 0.78 eV, or 33% of r²SCAN+rVV10's value. RPBE, without dispersion, has the same sign as r²SCAN+rVV10."}, {"quantity": "energy for the atom to leave as its plain halide", "definition": "[the starting surface] → [the surface without its Cu atom and 1 I] + CuI", "eV": {"r²SCAN+rVV10": 3.74, "HSE06-D3(BJ)": 4.42, "rev-vdW-DF2": 3.17, "RPBE": 1.77, "ωB97M-V": 3.94}, "agreement": "The 4 methods with dispersion agree on the sign, and span 1.25 eV, or 33% of r²SCAN+rVV10's value. RPBE, without dispersion, has the same sign as r²SCAN+rVV10."}, {"quantity": "energy of the whole removal from this site", "definition": "[the starting surface] + 2 CO → [the surface without its Cu atom and 1 I] + CuI(CO)₂", "eV": {"r²SCAN+rVV10": 0.92, "HSE06-D3(BJ)": 2.31, "rev-vdW-DF2": 0.73, "RPBE": -0.3, "ωB97M-V": 2.21}, "agreement": "The 4 methods with dispersion agree on the sign, and span 1.58 eV, or 172% of r²SCAN+rVV10's value. RPBE, without dispersion, has the opposite sign to r²SCAN+rVV10."}, {"quantity": "energy of the vacancy's healing", "definition": "[the surface without its Cu atom and 1 I] → [the surface without its Cu atom and 1 I, with its other metal atoms free to change sites]", "eV": {"HSE06-D3(BJ)": -0.4, "rev-vdW-DF2": -0.82, "RPBE": -0.42, "ωB97M-V": -0.46}}, {"quantity": "energy of the whole removal from the bulk crystal", "definition": "[one Cu atom's share of the bulk crystal] + 2 CO → CuI(CO)₂", "eV": {"r²SCAN+rVV10": -0.11, "HSE06-D3(BJ)": 0.7, "rev-vdW-DF2": -0.15, "RPBE": -0.65, "ωB97M-V": 0.73}, "agreement": "The 4 methods with dispersion disagree on the sign, and span 0.88 eV, at least twice the size of r²SCAN+rVV10's value. RPBE, without dispersion, has the same sign as r²SCAN+rVV10."}], "notes": ["In the search for the surface with 2 CO on its Cu atom, the learned potential met a form 0.38 eV below its own lowest, in which a ligand was no longer bonded to the reacting atom, and which DFT didn't calculate. That form was passed over, so the state may be metastable.", "With 2 CO, the Cu atom has moved 4.1 Å from its site, and is already partly removed.", "The energies of leaving and removal are to the vacancy at the atom's own site. Adding the energy of healing gives them once its neighbours have moved."], "states": {"about": "All of these are r²SCAN+rVV10's, unless a key names another method. An atom's number is its place in the cell, and a bonded neighbour is any atom within about 1.3 times the sum of the covalent radii. A slab's gap and edges are those of the whole thin slab at its k-points, surface states and underside included, so they aren't the material's own. Those points omit Γ, so they can overstate even the slab's gap, and serve only to compare states. Where a molecule has no bound empty level, its LUMO is a state of its box. The dipole is the whole cell's, and is positive where its positive end is on top. Numbers differ from state to state. Positions are those of the reacting atom, its ligands and their bonded neighbours, or of the atoms around a vacancy, with the vacuum along +z.", "each": [{"state": "the starting surface", "formula": "Cu₂₄I₂₄", "bonded_neighbours_Å": {"Cu16": "I42 2.52, I38 2.52, I35 2.53"}, "bonds_that_tie_it_to_the_surface_Å": {"Cu16": [2.52, 2.52, 2.53]}, "bader_charges_e": {"Cu16": 0.36}, "gap_eV": {"r²SCAN+rVV10": 2.58, "HSE06-D3(BJ)": 3.56}, "band_edges_from_the_vacuum_eV": {"r²SCAN+rVV10": {"highest_filled": -5.01, "lowest_empty": -2.44}, "HSE06-D3(BJ)": {"highest_filled": -5.78, "lowest_empty": -2.23}}, "dipole_e_Å": 0.01, "positions_Å": "Cu16 4.21 -0.46 11.79; I35 4.22 1.65 10.40; I38 6.33 -1.45 12.74; I42 2.10 -1.45 12.74"}, {"state": "the surface with 1 CO on its Cu atom", "formula": "Cu₂₄COI₂₄", "other_starts_relaxed_by_dft_lie_higher_by_eV": [0.16, 0.46], "bonded_neighbours_Å": {"Cu16": "C49 1.82, I35 2.63, I38 2.64, I42 2.64"}, "bonds_that_tie_it_to_the_surface_Å": {"Cu16": [2.63, 2.64, 2.64]}, "ligands'_bonds_to_metal_atoms_Å": ["CO: C49–Cu16 1.82"], "rise_from_its_starting_place_Å": 0.84, "bader_charges_e": {"Cu16": 0.52, "C49": 1.06, "sum over the ligands": -0.11}, "gap_eV": {"r²SCAN+rVV10": 2.31, "HSE06-D3(BJ)": 3.41}, "dipole_e_Å": 0.05}, {"state": "the surface with 2 CO on its Cu atom", "formula": "Cu₂₄C₂O₂I₂₄", "other_starts_relaxed_by_dft_lie_higher_by_eV": [0.08, 0.1, 0.11, 0.19], "bonded_neighbours_Å": {"Cu16": "C51 1.86, C49 1.99, I38 2.57"}, "bonds_that_tie_it_to_the_surface_Å": {"Cu16": [2.57]}, "ligands'_bonds_to_metal_atoms_Å": ["CO: C49–Cu16 1.99, C49–Cu23 1.91", "CO: C51–Cu16 1.86"], "rise_from_its_starting_place_Å": 1.19, "bader_charges_e": {"Cu16": 0.56, "C49": 0.92, "C51": 1.08, "sum over the ligands": -0.27}, "gap_eV": {"r²SCAN+rVV10": 1.05, "HSE06-D3(BJ)": 1.99}, "band_edges_from_the_vacuum_eV": {"r²SCAN+rVV10": {"highest_filled": -4.96, "lowest_empty": -3.91}, "HSE06-D3(BJ)": {"highest_filled": -5.61, "lowest_empty": -3.62}}, "dipole_e_Å": 0.11, "positions_Å": "Cu16 6.28 -3.85 12.98; Cu23 4.57 -5.66 12.38; I38 6.11 -1.32 12.57; C49 4.62 -4.47 13.88; O50 4.09 -4.25 14.87; C51 7.82 -4.37 13.90; O52 8.70 -4.60 14.57"}, {"state": "CO", "formula": "CO", "bader_charges_e": {"C1": 1.21}}, {"state": "the surface without its Cu atom and 1 I", "formula": "Cu₂₃I₂₃", "bonded_neighbours_Å": {"I40": "Cu23 2.47, Cu20 2.51", "I36": "Cu21 2.45, Cu11 2.51", "Cu15": "I43 2.51, I28 2.51, I29 2.52", "Cu21": "I36 2.45, I37 2.48", "I33": "Cu17 2.53, Cu2 2.56, Cu8 2.58", "Cu16": "I38 2.52, I30 2.53, I32 2.54", "Cu17": "I33 2.53, I39 2.55, I25 2.56", "Cu2": "I45 2.55, I33 2.56, I24 2.67, I29 2.69"}, "gap_eV": {"r²SCAN+rVV10": 1.85, "HSE06-D3(BJ)": 2.79}, "dipole_e_Å": -0.33, "positions_Å": "Cu2 8.48 0.34 8.25; Cu15 4.23 -0.35 7.65; Cu16 1.41 3.63 10.55; Cu17 7.30 3.72 10.51; Cu21 8.50 -1.51 11.91; I33 8.38 1.44 10.55; I36 6.22 -1.36 12.77; I40 2.30 -1.13 12.64"}, {"state": "CuI(CO)₂", "formula": "CuC₂O₂I", "bonded_neighbours_Å": {"Cu1": "C5 1.83, C3 1.83, I2 2.44"}, "bader_charges_e": {"Cu1": 0.61, "I2": -0.46, "C3": 1.07, "C5": 1.07}, "homo_lumo_gap_eV": {"r²SCAN+rVV10": 2.12, "HSE06-D3(BJ)": 2.9}, "positions_Å": "Cu1 9.10 8.03 8.23; I2 10.48 6.41 7.04; C3 7.47 7.35 8.72; O4 6.50 6.83 8.96; C5 9.93 9.65 8.44; O6 10.53 10.60 8.51"}, {"state": "CuI", "formula": "CuI", "bonded_neighbours_Å": {"Cu1": "I2 2.32"}, "bader_charges_e": {"Cu1": 0.34, "I2": -0.34}}, {"state": "the surface without its Cu atom and 1 I, with its other metal atoms free to change sites", "formula": "Cu₂₃I₂₃", "other_starts_relaxed_by_dft_lie_higher_by_eV": [0.08, 0.12], "bonded_neighbours_Å": {"I34": "Cu16 2.56, Cu17 2.57, Cu15 2.60", "I40": "Cu20 2.50, Cu23 2.51", "Cu11": "I30 2.54, I32 2.55, I28 2.56", "Cu17": "I26 2.56, I34 2.57, I39 2.59", "Cu16": "I34 2.56, I33 2.57, I38 2.59", "Cu15": "I34 2.60, I43 2.65, I26 2.94, I33 2.95", "Cu5": "I46 2.56, I28 2.57, I27 2.61", "Cu12": "I37 2.53, I24 2.55, I35 2.67"}, "gap_eV": {"r²SCAN+rVV10": 1.45, "HSE06-D3(BJ)": 2.37}, "dipole_e_Å": -0.17}]}, "notes_on_the_results": {"doubts": ["In the surface with 2 CO on its Cu atom two Cu atoms are only 2.56 Å apart, against 3.34 at the start, so they may have bonded.", "In the surface without its Cu atom and 1 I two Cu atoms are only 2.52 Å apart, against 3.34 at the start, so they may have bonded.", "Against the bulk crystal the vacancy costs 1.03 eV in r²SCAN+rVV10 but 1.61 in HSE06-D3(BJ), so its form may be peculiar to the former."]}, "run_times": ["r²SCAN+rVV10 relaxation in our DFT code, with the learned potential PET-MAD choosing the steps, 13 runs (46 to 52 atoms): 52 to 315 s each on 16 vCPUs (AMD EPYC, Intel Xeon).", "r²SCAN+rVV10 single point in our DFT code, with a search for lower electronic states, 13 runs (46 to 52 atoms): 168 to 753 s each on 16 vCPUs (AMD EPYC, Intel Xeon).", "search for low forms with the learned potential PET-MAD and D3(BJ), 7 runs (46 to 52 atoms): 572 to 1,825 s each on 16 vCPUs (AMD EPYC, Intel Xeon).", "search for low forms with the learned potential PET-MAD and D3(BJ) (48 atoms): 972 s on 32 vCPUs (AMD EPYC).", "rev-vdW-DF2 single point in our DFT code, with a search for lower electronic states, 5 runs (46 to 52 atoms): 75 to 328 s each on 16 vCPUs (AMD EPYC, Intel Xeon).", "RPBE single point in our DFT code, with a search for lower electronic states, 5 runs (46 to 52 atoms): 69 to 298 s each on 16 vCPUs (AMD EPYC, Intel Xeon).", "HSE06-D3(BJ) single point in our DFT code, with a search for lower electronic states, 2 runs (46 to 48 atoms): 32 to 35 s each on one H200.", "ωB97M-V single point in our DFT code, with a search for lower electronic states, 3 runs (46 to 48 atoms): 91 to 99 s each on one H200.", "a run of our DFT code that needed more memory, 2 runs (50 atoms): 501 to 1,251 s each on 16 vCPUs (AMD EPYC).", "HSE06-D3(BJ) single point in our DFT code, with a search for lower electronic states, 3 runs (46 to 52 atoms): 32 to 45 s each on one H100.", "ωB97M-V single point in our DFT code, with a search for lower electronic states (50 atoms): 149 s on one H100.", "search for a molecule's low forms with the learned potential OrbMol-v2, 3 runs (2 to 6 atoms): 7 to 12 s each on 8 vCPUs (AMD EPYC, Intel Xeon).", "r²SCAN+rVV10 relaxation of a molecule in our DFT code, with the learned potential OrbMol-v2 choosing the steps, 3 runs (2 to 6 atoms): 11 to 45 s each on 16 vCPUs (AMD EPYC).", "r²SCAN+rVV10 single point of a molecule in our DFT code, with a search for lower electronic states, 3 runs (2 to 6 atoms): 36 to 115 s each on 8 vCPUs (AMD EPYC, Intel Xeon).", "rev-vdW-DF2 single point of a molecule in our DFT code, with a search for lower electronic states, 3 runs (2 to 6 atoms): 18 to 70 s each on 8 vCPUs (AMD EPYC, Intel Xeon).", "RPBE single point of a molecule in our DFT code, with a search for lower electronic states, 3 runs (2 to 6 atoms): 11 to 34 s each on 8 vCPUs (AMD EPYC, Intel Xeon).", "HSE06-D3(BJ) single point of a molecule in our DFT code, with a search for lower electronic states, 2 runs (2 atoms): 18 to 29 s each on 8 vCPUs (AMD EPYC).", "ωB97M-V single point of a molecule in our DFT code, with a search for lower electronic states, 2 runs (2 atoms): 92 to 99 s each on 8 vCPUs (AMD EPYC).", "HSE06-D3(BJ) single point of a molecule in our DFT code, with a search for lower electronic states (6 atoms): 44 s on 16 vCPUs (Intel Xeon).", "ωB97M-V single point of a molecule in our DFT code, with a search for lower electronic states (6 atoms): 141 s on 16 vCPUs (AMD EPYC).", "r²SCAN+rVV10 single point of the bulk crystal in our DFT code, with a search for lower electronic states (2 atoms): 5 s on 16 vCPUs (AMD EPYC).", "rev-vdW-DF2 single point of the bulk crystal in our DFT code, with a search for lower electronic states (2 atoms): 4 s on 16 vCPUs (AMD EPYC).", "RPBE single point of the bulk crystal in our DFT code, with a search for lower electronic states (2 atoms): 4 s on 16 vCPUs (AMD EPYC).", "HSE06-D3(BJ) single point of the bulk crystal in our DFT code, with a search for lower electronic states (2 atoms): 12 s on one H200.", "ωB97M-V single point of the bulk crystal in our DFT code, with a search for lower electronic states (2 atoms): 19 s on one H200."]}